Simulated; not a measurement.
{"formula": "CaMnTi(PO4)3", "space_group": "Cc", "property": "effective masses", "method": {"name": "r²SCAN+U without spin–orbit coupling or phonons, as the bare bands' conductivity masses, averaged over each edge's carriers at 300 K", "program": "The DFT code and BoltzTraP2 26.3.1", "known_error": "We have no test on magnets, whose masses depend strongly on the functional and the U."}, "notes": ["A carrier's mass is the harmonic mean over directions.", "The distance to the next band is the least at one k-point, among the states within 0.1 eV of the edge.", "A density-of-states mass is that of one band with both spins which would hold as many carriers.", "The moments are held in their order, which a real crystal may have lost at 300 K. Another order, even of nearly the same energy, can halve or double a heavy mass.", "These masses can depend strongly on the U, and with the same U two codes differed by a quarter in one of our tests. Real carriers in such a crystal may hop as small polarons, which are left out.", "Coordinates of k are in the reciprocal axes of the conventional cell.", "The remaining notes are on the crystal's structure and ground state.", "In our tests on oxides, the gap in r²SCAN with a U missed measured ones by 0.5 eV on average, and was about as often too wide as too narrow.", "r²SCAN+U can choose the wrong magnetic order, or give one to a crystal that really has none."], "caution": "Some of these results are doubtful; see the notes after them.", "structure": {"cell": {"a": 14.923, "b": 8.519, "c": 8.888, "beta": 125.41}, "sites": [["Ca", "4a", -0.002, 0.2456, 0.0003], ["Mn", "4a", 0.1442, 0.2452, 0.4345], ["Ti", "4a", 0.3532, 0.2516, 0.0531], ["P", "4a", 0.1022, 0.1023, 0.7462], ["P", "4a", 0.2464, 0.463, 0.2327], ["P", "4a", 0.3939, 0.1043, 0.745], ["O", "4a", 0.0101, 0.1835, 0.748], ["O", "4a", 0.0908, 0.1287, 0.5694], ["O", "4a", 0.0924, 0.0765, 0.2599], ["O", "4a", 0.1645, 0.3558, 0.2297], ["O", "4a", 0.1834, 0.4343, 0.5618], ["O", "4a", 0.2109, 0.1651, 0.9186], ["O", "4a", 0.2906, 0.1635, 0.5683], ["O", "4a", 0.3127, 0.4372, 0.9122], ["O", "4a", 0.3343, 0.3644, 0.2347], ["O", "4a", 0.3981, 0.1456, 0.9187], ["O", "4a", 0.4016, 0.0767, 0.2448], ["O", "4a", 0.4903, 0.1757, 0.7513]], "relaxed_in": "r²SCAN+U (U = 1.7 eV on Mn and 1.4 eV on Ti)", "starting_structure": "a calculated one from the Materials Project"}, "values": {"electron_mass_mₑ": 1.7, "electron_masses_by_direction_mₑ": {"at 2° from the normal to the bc plane": 0.78, "at 2° from c": 3.1, "along b": 5.0}, "electron_density_of_states_mass_mₑ": 1.5, "effective_density_of_conduction_states_at_300_K_per_cm3": 4.7e+19, "conduction_bottom_at": "zone-boundary point k = (1, 0, 0)", "distance_to_the_next_conduction_band_of_its_spin_eV": 0.49, "distance_to_the_conduction_bottom_of_the_other_spin_eV": 1.01, "hole_mass_mₑ": 2.2, "hole_masses_by_direction_mₑ": {"at 3° from the normal to the bc plane": 1.5, "at 3° from c": 2.5, "along b": 3.2}, "hole_density_of_states_mass_mₑ": 1.6, "effective_density_of_valence_states_at_300_K_per_cm3": 5.1e+19, "valence_top_at": "zone-boundary point k = (1, 0, 0)", "distance_to_the_next_valence_band_of_its_spin_eV": 0.43, "distance_to_the_valence_top_of_the_other_spin_eV": 0.93}, "ground_state": {"method": "r²SCAN+U", "program": "dft", "energy_above_hull_meV_per_atom": 15, "magnetic_order": "ferromagnetic"}, "notes_on_the_results": {"notes": ["The gap of these bands, 1.04 eV, is well under HSE06's, 2.67, but HSE06 can overstate the gaps of such compounds, so either may be the nearer.", "The remaining notes are on the crystal's structure and ground state.", "The gap depends on the magnetic order: on the k-points of the final runs in r²SCAN+U, an order with opposed spins at +4.4 meV per Mn has a gap about 0.4 eV wider than the given order's."]}, "run_times": {"this_property": ["r²SCAN+U single point with band energies, 5 runs (36 atoms, 120 k-points, spin-polarised): from 98 s (bands at 39 k-points) to 7.3 min (bands at 320 k-points) on 16 vCPUs (AMD EPYC), summing to 22 min.", "BoltzTraP2, band interpolation and Boltzmann transport (36 atoms, 4 bands, 542 irreducible k-points): 4 s on 4 vCPUs (Intel Xeon).", "Together these used 5.8 vCPU-hours."]}}